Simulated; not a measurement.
{"material": "amorphous Al₇₀Mg₃₀ oxide", "family": "silicate glasses and oxynitrides", "design": {"base": "Al", "second": "Mg", "second_percent": 30, "third": null, "third_percent": 0, "fourth": null, "fourth_percent": 0, "nitrogen": 0}, "nominal_atomic_percent": {"Al": 29.79, "Mg": 12.77, "O": 57.45}, "method": "One cell of this glass, which learned potentials quenched from the melt and DFT then relaxed. One cell's values scatter about the glass's. Springs kept the hot anions from pairing. So fast a quench leaves more disorder than a real glass has, and the composition may really crystallise or unmix. VASP then calculated the cells in r²SCAN+rVV10 at one k-point, without spin. A cell counts as relaxed if no force is over 0.15 eV/Å. A learned potential proposes how the ions follow a strain or a field, and directions in which it slides are pinned. That can leave one cell's modulus a fifth too high. The moduli are Voigt's averages, an upper bound. Neighbours are counted within 1.32 times the cation's usual distance to its three nearest anions, and their means are over the cations. The mean bond length averages each kind of bond's median. The formation energy is from the elements' crystals and molecules, whose runs had their own cutoff and k-meshes, with no correction. The electrons' responses are plain r²SCAN's. The spectrum is of independent electrons on a finer mesh, with the empty bands raised by HSE06's shift. Tauc's line is fitted where α is 30,000 to 200,000 per cm, and no gap is given where it ends well below the cells' lowest transitions. The index is at 633 nm, from ε∞ in a finite field, with that spectrum's dispersion.", "check_against_measurements": {"summary": "Against measurements on dense films and bulk glasses of oxides and oxynitrides, this method's mean error, and its root-mean-square error in a change, were: density 1% low and 5% (45 cases); Young's modulus 18% low and 21% (29 cases); index 1% high and 3% (34 cases); dielectric constant κ 3% low and 37% (76 cases); Tauc gap 13% low and 23% (31 cases, and 1 with no value). Over amorphous materials of all sorts, they were 1% high and 2% for 50 bond lengths, and 1% high and 13% for 53 coordination numbers. No formation energy or thermal conductivity was compared.", "properties": {"density": {"bar": "met", "least_change_taken_as_resolved": "12%"}, "Young's modulus": {"bar": "missed, with an error in a change of 21% (23% among films), against a bar of 11% and 64% for predicting no change", "least_change_taken_as_resolved": "26%"}, "refractive index": {"bar": "missed, with an error in a change of 4.1% among films, against a bar of 3.5% and 19% for predicting no change", "least_change_taken_as_resolved": "7%"}, "dielectric constant κ": {"bar": "missed, with an error in a change of 37% (45% among films), against a bar of 15% and 90% for predicting no change", "least_change_taken_as_resolved": "45%"}, "Tauc gap": {"bar": "missed, with an error in a change of 23%, against a bar of 9% and 39% for predicting no change", "least_change_taken_as_resolved": "26%"}, "mean bond length": {"bar": "missed, with an error in a change of 2.7% among films, against a bar of 2% and 22% for predicting no change", "least_change_taken_as_resolved": "4%"}, "mean coordination number": {"bar": "missed, with an error in a change of 13% (15% among films), against a bar of 10% and 69% for predicting no change", "least_change_taken_as_resolved": "17%"}}}, "atoms_in_the_cell": {"Al": 30, "Mg": 13, "O": 58}, "density_g_per_cm3": 3.07, "youngs_modulus_gpa": 143.685, "mean_coordination": 4.581, "mean_bond_length_angstrom": 1.877, "formation_energy_ev_per_atom": -3.146, "static_dielectric_constant": 8.48, "refractive_index": 1.666, "tauc_gap_ev": 5.092, "bulk_modulus_gpa": 119.747, "shear_modulus_gpa": 55.263, "electronic_dielectric_constant": 2.733, "hse06_gap_between_levels_at_gamma_ev": 5.04, "failures": [], "structure_from_the_learned_potential": {"cubic_cell_side_angstrom": 10.365, "positions_angstrom": {"Al": [[9.542, 4.069, 10.221], [7.612, 5.089, 2.131], [5.332, 4.002, 10.114], [7.468, 0.933, 2.471], [2.029, 2.157, 4.084], [8.959, 8.74, 5.378], [7.006, 5.976, 4.721], [7.271, 3.826, 7.441], [4.477, 1.469, 9.246], [1.417, 9.149, 6.529], [7.296, 10.264, 9.738], [9.458, 1.931, 8.642], [1.941, 5.823, 5.709], [5.483, 9.303, 1.613], [3.847, 0.204, 5.213], [3.5, 7.84, 3.501], [7.202, 7.072, 7.145], [0.708, 3.199, 6.473], [2.204, 0.97, 8.013], [8.616, 7.292, 0.213], [6.882, 0.478, 7.008], [5.579, 8.433, 8.691], [8.396, 8.202, 2.713], [2.207, 5.315, 10.236], [0.839, 9.794, 3.215], [6.019, 2.222, 5.039], [2.403, 8.224, 9.082], [2.726, 10.17, 0.84], [1.817, 4.654, 2.89], [4.501, 4.818, 4.001]], "Mg": [[9.484, 9.196, 8.083], [5.426, 6.306, 1.376], [6.27, 8.974, 4.928], [3.821, 3.574, 6.686], [1.219, 7.547, 1.508], [9.492, 0.977, 4.961], [4.524, 2.063, 2.279], [9.449, 3.409, 3.374], [3.985, 7.383, 6.176], [9.511, 5.084, 5.406], [0.062, 1.725, 1.594], [4.587, 5.835, 8.314], [0.186, 5.747, 8.45]], "O": [[1.912, 7.578, 6.069], [3.582, 1.37, 3.961], [5.935, 5.557, 3.313], [1.211, 9.316, 8.312], [2.54, 8.505, 0.412], [1.71, 6.651, 9.174], [7.675, 5.3, 6.424], [4.227, 8.892, 4.758], [2.99, 0.47, 9.573], [3.386, 5.476, 6.813], [6.533, 8.98, 7.304], [1.87, 5.736, 1.543], [4.669, 7.85, 2.208], [6.391, 4.639, 0.925], [5.126, 3.729, 5.236], [9.104, 5.861, 9.727], [0.65, 1.878, 7.701], [1.24, 0.223, 1.671], [1.037, 3.035, 2.823], [9.807, 2.211, 10.282], [7.128, 2.336, 6.454], [4.234, 0.158, 1.666], [2.204, 3.098, 5.583], [8.256, 4.954, 3.858], [5.739, 4.059, 8.363], [9.749, 2.986, 5.358], [9.025, 1.496, 3.015], [2.665, 0.038, 6.512], [8.411, 0.559, 8.271], [0.61, 4.976, 6.757], [8.375, 8.761, 9.641], [4.011, 5.264, 10.124], [0.902, 4.29, 9.709], [6.95, 9.498, 2.725], [8.879, 7.641, 6.858], [4.672, 2.498, 0.274], [7.476, 6.899, 1.61], [0.934, 5.369, 4.265], [3.517, 2.19, 7.943], [8.711, 3.534, 8.454], [3.942, 8.02, 8.184], [6.282, 6.794, 8.632], [7.3, 0.869, 0.776], [5.931, 0.683, 8.644], [6.295, 1.964, 3.319], [5.925, 6.973, 5.804], [7.89, 7.564, 4.358], [5.425, 0.684, 5.777], [9.615, 9.167, 3.708], [7.83, 10.179, 5.483], [10.199, 9.718, 6.201], [3.471, 3.893, 2.945], [1.037, 0.735, 4.346], [5.882, 9.039, 10.292], [3.457, 6.246, 4.344], [1.917, 8.423, 3.151], [9.702, 7.9, 1.488], [9.035, 4.195, 1.556]]}}, "structure_relaxed_by_dft": {"cubic_cell_side_angstrom": 10.356, "positions_angstrom": {"Al": [[9.529, 4.062, 10.216], [7.6, 5.083, 2.134], [5.329, 3.995, 10.104], [7.464, 0.938, 2.462], [2.018, 2.148, 4.092], [8.951, 8.73, 5.373], [6.994, 5.968, 4.72], [7.263, 3.822, 7.429], [4.473, 1.467, 9.238], [1.412, 9.151, 6.516], [7.291, 10.26, 9.72], [9.449, 1.931, 8.632], [1.937, 5.822, 5.705], [5.483, 9.295, 1.613], [3.841, 0.207, 5.209], [3.501, 7.835, 3.497], [7.193, 7.068, 7.144], [0.707, 3.203, 6.473], [2.2, 0.967, 8.012], [8.608, 7.289, 0.213], [6.873, 0.48, 7.001], [5.565, 8.419, 8.688], [8.388, 8.201, 2.713], [2.201, 5.304, 10.224], [0.837, 9.781, 3.211], [6.019, 2.218, 5.031], [2.399, 8.216, 9.073], [2.728, 10.156, 0.844], [1.819, 4.646, 2.886], [4.501, 4.817, 3.993]], "Mg": [[9.475, 9.185, 8.072], [5.429, 6.304, 1.359], [6.262, 8.967, 4.933], [3.825, 3.562, 6.678], [1.216, 7.536, 1.499], [9.483, 0.973, 4.966], [4.521, 2.067, 2.274], [9.441, 3.404, 3.38], [3.981, 7.374, 6.166], [9.506, 5.095, 5.401], [0.059, 1.725, 1.593], [4.581, 5.821, 8.3], [0.178, 5.747, 8.445]], "O": [[1.911, 7.576, 6.067], [3.578, 1.375, 3.955], [5.937, 5.545, 3.303], [1.211, 9.311, 8.304], [2.542, 8.493, 0.414], [1.703, 6.645, 9.17], [7.659, 5.291, 6.42], [4.224, 8.888, 4.753], [2.989, 0.466, 9.569], [3.383, 5.464, 6.8], [6.526, 8.974, 7.313], [1.863, 5.726, 1.537], [4.676, 7.838, 2.21], [6.387, 4.639, 0.918], [5.129, 3.727, 5.227], [9.098, 5.856, 9.729], [0.651, 1.88, 7.697], [1.242, 0.224, 1.67], [1.041, 3.025, 2.828], [9.792, 2.208, 10.274], [7.125, 2.33, 6.447], [4.237, 0.158, 1.667], [2.202, 3.101, 5.58], [8.254, 4.953, 3.86], [5.734, 4.047, 8.351], [9.743, 2.988, 5.354], [9.021, 1.488, 3.018], [2.666, 0.042, 6.511], [8.405, 0.559, 8.257], [0.608, 4.98, 6.753], [8.367, 8.757, 9.632], [4.005, 5.254, 10.11], [0.896, 4.283, 9.695], [6.946, 9.495, 2.718], [8.87, 7.629, 6.85], [4.663, 2.495, 0.275], [7.473, 6.896, 1.611], [0.938, 5.364, 4.259], [3.512, 2.188, 7.938], [8.701, 3.535, 8.442], [3.931, 8.001, 8.176], [6.268, 6.781, 8.626], [7.297, 0.875, 0.769], [5.934, 0.696, 8.635], [6.292, 1.963, 3.312], [5.918, 6.974, 5.8], [7.879, 7.556, 4.353], [5.419, 0.685, 5.772], [9.611, 9.153, 3.711], [7.815, 10.167, 5.482], [10.18, 9.715, 6.202], [3.476, 3.9, 2.927], [1.035, 0.723, 4.349], [5.875, 9.03, 10.282], [3.463, 6.248, 4.342], [1.919, 8.414, 3.139], [9.695, 7.902, 1.487], [9.024, 4.187, 1.562]]}}, "run_times": ["melt and quench on the learned potential PET-MAD-S 1.6 (with VASP's single points, to correct its pressure), 6 runs (99 to 101 atoms): 5,243 to 6,718 s each on 4 vCPUs (AMD EPYC, Intel Xeon).", "r²SCAN+rVV10 relaxation in VASP, 6 runs (99 to 101 atoms): 217 to 277 s each on 16 vCPUs (AMD EPYC).", "r²SCAN response to a field in VASP, 4 runs (101 atoms): 596 to 1,041 s each on 16 vCPUs (AMD EPYC).", "r²SCAN+rVV10 force constants in VASP, 4 runs (101 atoms): 514 to 866 s each on 16 vCPUs (AMD EPYC).", "r²SCAN+rVV10 elastic constants in VASP, 6 runs (99 to 101 atoms): 547 to 1,217 s each on 16 vCPUs (AMD EPYC, Intel Xeon).", "HSE06 levels in VASP, 4 runs (101 atoms): 83 to 197 s each on 16 vCPUs (AMD EPYC, Intel Xeon).", "r²SCAN optical spectrum in VASP, 4 runs (101 atoms): 398 to 662 s each on 16 vCPUs (AMD EPYC)."]}